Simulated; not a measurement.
{"formula": "Ge3Sb2O9", "space_group": "P6_3/m", "property": "large polarons", "method": {"name": "r²SCAN+rVV10, by Fröhlich's model and Feynman's solution of it, from the band masses, the Born charges and the vibrations at Γ, with the response to a field in r²SCAN", "program": "dft", "known_error": "In our tests on six simple semiconductors and halides, the electrons' coupling lay within 20% of the value that follows from measurements in five (listed by Devreese, arXiv:cond-mat/0004497) and was half of it in CuCl (whose measured phonon we took from memory), and holes, edges of d or f bands and compounds of Pb, Bi or Po weren't tested."}, "notes": ["Spin–orbit coupling is left out. Where an edge is made of the levels of Sb, other than s levels, it can change that carrier's mass severalfold, and the other values change with the mass.", "Masses are in electron masses, at the polar phonons' energy from each band edge, and α is the Fröhlich coupling. The model leaves out short-range forces, which can trap a carrier whatever its α.", "The remaining notes are on the crystal's structure and ground state.", "The gap in r²SCAN+rVV10 is typically 20 to 30% too narrow, by our tests."], "values": {"electron_frohlich_coupling": 2.76, "electron_polaron_binding_meV": 178, "electron_polaron_mass_m_e": 2.1, "hole_frohlich_coupling": 3.12, "hole_polaron_binding_meV": 203, "hole_polaron_mass_m_e": 3.1, "mean_longitudinal_polar_phonon_meV": 62}, "structure": {"cell": {"a": 7.061, "c": 9.54}, "sites": [["Ge", "6h", 0.0815, 0.29, 0.25], ["Sb", "4f", "1/3", "2/3", 0.5184], ["O", "6h", 0.2649, 0.1917, 0.25], ["O", "12i", 0.0976, 0.433, 0.0985]], "relaxed_in": "r²SCAN+rVV10", "starting_structure": "a measured one from the Crystallography Open Database"}, "ground_state": {"method": "r²SCAN+rVV10", "program": "dft", "energy_above_hull_meV_per_atom": 54, "magnetic_order": "none"}, "notes_on_the_results": {"notes": ["ε∞ is 3.55 and ε₀ is 8.31, and 1/ε∞ − 1/ε₀, as a mean over directions, is 0.161. The longitudinal polar modes that screen most lie between 31 and 115 meV. One mean stands for them only roughly.", "Electrons, at K: the conductivity mass is 1.1, and α uses ⟨√m⟩² = 1.2. Summed over the polar modes, α is 2.76, and with a mean phonon of 62 meV the length √(ħ/2mω) is 7.0 Å. The polaron is bound by 178 meV, and its mass is 2.1.", "Holes, at Γ: the conductivity mass is 1.5, and α uses ⟨√m⟩² = 1.6. Summed over the polar modes, α is 3.12, and with a mean phonon of 62 meV the length √(ħ/2mω) is 6.2 Å. The polaron is bound by 203 meV, and its mass is 3.1."]}, "run_times": {"this_property": ["r²SCAN+rVV10 finite-difference Γ-point phonons with their ground state (28 atoms, 48 k-points): 2.8 min on 16 vCPUs (AMD EPYC).", "r²SCAN DFPT permittivity and Born charges with their ground state (28 atoms, 48 k-points, further k-points of its own for the field's response): 24 s on 16 vCPUs (AMD EPYC).", "r²SCAN+rVV10 single point with band energies, 2 runs (28 atoms, 48 k-points): 13 s (bands at 49 k-points) and 18 s (bands at 70 k-points) on 16 vCPUs (AMD EPYC).", "Together these used 60 vCPU-minutes."]}}